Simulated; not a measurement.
{"formula": "La2PdCu4Ge3", "space_group": "P-4m2", "property": "orbital make-up of the electronic states", "method": {"name": "r²SCAN, with Löwdin's projections of the states", "program": "our DFT code", "known_error": "In our tests on 61 crystals, our DFT code and VASP agreed within 0.05 eV on a centre and 1 point on a share nine times in ten, but another choice of orbitals often changes a share by 10 to 60% of itself, and typically moves a centre by 0.1 eV, or by 0.3 for an early metal's d and 0.7 for a metal's p."}, "notes": ["Our DFT code projects the states on free atoms' orbitals, made orthogonal by Löwdin's method, and our own script averages over energy, so counts and shares are approximate.", "A shell's centre is the mean energy of the middle 80% of its filled states, over all its element's atoms, and its marks are the means around their 10% and 90% points. Its count includes its share of the bonds, so a formally empty shell has one too.", "Energies are from the Fermi level, and states are counted down to −12 eV, or −17 for La 5d, Ge 4s and Ge 4p. A shell may have gaps between its marks, so its centre is a mean and needn't be a level. Weight in a distant band can pull a mark far out, and the centre too.", "Densities of states are of both spins, and are converged to about 5%, except beside narrow peaks and in dips. Those at the Fermi level are averaged over about 0.1 eV, so beside a steep edge they take in its tail.", "The rest of the states lies in shells that aren't named, such as most elements' outer s, or in no orbital, as between the atoms. Most metals' empty p shells aren't projected on, so their neighbours' counts and shares take in part of that weight.", "The d shell of La is wide enough to take in part of the neighbours' states, so its weight in the filled states and at the Fermi level can be too high.", "The f shell of La is empty in the free atom, so its count is mixed in from other states, and its weight in the filled states and at the Fermi level depends much on the projection."], "values": {"filled_shells": {"La 5d": {"electrons_per_atom": 2.2, "centre_eV": -2.58, "lower_mark_eV": -7.5, "upper_mark_eV": -0.3}, "La 4f": {"electrons_per_atom": 0.2, "centre_eV": -1.87, "lower_mark_eV": -4.8, "upper_mark_eV": -0.2}, "Pd 4d": {"electrons_per_atom": 9.4, "centre_eV": -2.93, "lower_mark_eV": -4.5, "upper_mark_eV": -1.3}, "Cu 3d": {"electrons_per_atom": 9.7, "centre_eV": -3.21, "lower_mark_eV": -4.1, "upper_mark_eV": -2.0}, "Ge 4s": {"electrons_per_atom": 1.5, "centre_eV": -8.69, "lower_mark_eV": -9.8, "upper_mark_eV": -3.3}, "Ge 4p": {"electrons_per_atom": 3.2, "centre_eV": -2.81, "lower_mark_eV": -5.1, "upper_mark_eV": -0.5}}, "states_at_the_fermi_level_per_eV_per_atom": 0.36, "mean_states_per_eV_per_atom_in_ranges_from_the_fermi_level": {"−1.5 to 0 eV": 0.62, "−0.3 to 0 eV": 0.46, "0 to 0.3 eV": 0.32, "0 to 1.5 eV": 0.34}, "shares_at_the_fermi_level_percent": {"Ge 4p": 32, "La 5d": 31, "Cu 3d": 14, "Pd 4d": 6, "La 4f": 4, "Ge 4s": 2, "the rest": 10}, "states_at_the_fermi_level_per_eV_per_atom_of_its_element": {"La 5d": 0.57, "La 4f": 0.075, "Pd 4d": 0.23, "Cu 3d": 0.13, "Ge 4s": 0.026, "Ge 4p": 0.39}}, "structure": {"cell": {"a": 4.259, "c": 9.95}, "sites": [["La", "2g", 0, 0.5, 0.252], ["Pd", "1a", 0, 0, 0], ["Cu", "1c", 0.5, 0.5, 0.5], ["Cu", "1d", 0, 0, 0.5], ["Cu", "2g", 0, 0.5, 0.8687], ["Ge", "1b", 0.5, 0.5, 0], ["Ge", "2g", 0, 0.5, 0.6276]], "relaxed_in": "r²SCAN", "starting_structure": "a calculated one from the Alexandria database"}, "ground_state": {"method": "r²SCAN", "program": "our DFT code", "energy_above_hull_meV_per_atom": 47, "magnetic_order": "none"}, "notes_on_the_results": {"notes": ["Within 1.5 eV of the Fermi level the density of states, per eV and atom and averaged over about 0.1 eV, is highest (0.87) at −1.30 eV. Within 1.5 eV of the Fermi level it is lowest (0.24) at +1.45 eV."]}, "run_times": {"this_property": ["Our DFT code, r²SCAN single point with density of states (10 atoms, 256 k-points, 1,792-point k-mesh for the density of states): 35 s on 16 vCPUs (AMD EPYC)."]}}